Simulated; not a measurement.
{"material": "amorphous Si₄₉Al₂₂B₂₁Zn₈ oxide", "nominal_atomic_percent": {"Al": 8.13, "B": 7.76, "O": 63.03, "Si": 18.11, "Zn": 2.96}, "how_its_cells_were_made": "The learned potential PET-MAD-S 1.6 cooled 6 melts of about 100 atoms (starting temperature 4300 to 4500 K) at 120 K/ps, with its pressure corrected to DFT's, to 45% of their starting temperature, and then to 300 K in a few ps. VASP, in r²SCAN+rVV10 without spin, then relaxed each glass's atoms and volume at 0 K. Springs kept the hot anions from pairing. So fast a quench leaves more disorder than a real glass has, and the composition may really crystallise or unmix.", "cell": "Number 2 of 6. One cell's values scatter about the glass's.", "atoms_in_the_cell": {"Al": 8, "B": 8, "O": 63, "Si": 18, "Zn": 3}, "structure": {"method": "A learned potential's quench, last relaxed in r²SCAN+rVV10 by our DFT code.", "cubic_cell_side_angstrom": 10.998, "positions_angstrom": {"Al": [[1.78, 8.17, 9.32], [0.33, 10.51, 9.77], [9.97, 9.16, 7.56], [10.37, 10.91, 2.22], [1.11, 1.41, 0.64], [1.95, 1.37, 5.97], [10.45, 4.1, 1.61], [8.57, 8.47, 1.18]], "B": [[8.67, 0.47, 9.05], [4.38, 3.92, 8.32], [10.76, 10.48, 5.13], [5.12, 3.93, 2.28], [3.54, 8.76, 2.85], [10.67, 6.82, 1.85], [9.08, 4.83, 8.13], [7.47, 7.8, 3.67]], "O": [[10.56, 9.99, 3.77], [5.76, 1.65, 10.06], [7.47, 7.8, 2.33], [6.12, 3.72, 3.19], [7.12, 1.48, 1.22], [5.68, 10.56, 5.63], [7.82, 2.47, 4.69], [0.65, 1.34, 2.49], [5.06, 3.19, 1.13], [10.95, 5.2, 5.09], [5.83, 1.51, 7.41], [8.41, 8.4, 10.5], [0.85, 0.17, 5.39], [1.26, 1.33, 9.69], [2.59, 9.21, 1.97], [7.24, 3.78, 10.83], [0.49, 9.08, 8.51], [9.29, 5.56, 7.0], [6.43, 4.26, 5.8], [10.19, 8.06, 1.68], [2.69, 0.64, 0.82], [9.0, 1.07, 2.92], [4.19, 4.91, 2.5], [10.45, 5.74, 1.1], [10.64, 7.65, 6.19], [7.39, 6.19, 9.68], [5.21, 2.05, 4.95], [0.4, 6.69, 3.07], [1.16, 6.61, 9.83], [0.8, 4.0, 2.91], [7.42, 10.92, 8.83], [4.83, 10.55, 8.73], [2.13, 2.44, 4.58], [9.11, 3.67, 2.59], [3.43, 8.24, 8.85], [8.65, 10.2, 1.59], [4.21, 4.59, 7.14], [4.82, 6.03, 4.93], [6.05, 8.35, 9.35], [0.09, 2.92, 0.52], [10.45, 2.45, 4.52], [5.39, 4.33, 9.16], [8.46, 8.14, 7.94], [6.59, 10.78, 3.17], [4.27, 9.67, 3.56], [3.55, 2.88, 8.72], [3.74, 7.42, 2.96], [8.46, 7.26, 4.48], [6.48, 8.43, 4.42], [6.21, 6.5, 7.1], [10.09, 4.76, 9.11], [2.43, 5.59, 4.31], [7.94, 4.15, 8.32], [1.73, 9.53, 10.53], [9.83, 10.05, 6.03], [9.76, 10.63, 8.83], [4.3, 9.52, 0.03], [1.32, 2.31, 7.3], [10.9, 0.05, 0.5], [3.46, 0.72, 6.43], [0.91, 5.66, 7.45], [1.41, 3.93, 9.42], [8.79, 1.73, 9.46]], "Si": [[10.75, 6.08, 6.42], [6.35, 3.14, 4.67], [5.98, 0.68, 8.79], [5.39, 5.4, 6.32], [0.85, 2.43, 3.68], [6.29, 2.52, 0.3], [4.99, 0.95, 6.13], [1.95, 2.54, 8.72], [9.06, 2.54, 3.71], [0.72, 5.32, 9.02], [7.55, 7.79, 9.32], [7.68, 0.36, 2.19], [2.88, 10.06, 0.61], [6.93, 4.67, 9.49], [0.94, 5.37, 3.85], [3.86, 5.99, 3.67], [5.73, 9.85, 4.2], [4.64, 9.11, 9.46]], "Zn": [[10.18, 8.15, 4.28], [7.75, 7.19, 6.3], [10.16, 2.82, 9.87]]}}, "density": {"method": "The volume that VASP's r²SCAN+rVV10 gave after the learned potential's quench.", "known_error": "It was 4% from the measured density (root mean square) in 45 oxide glasses and dense films.", "g_per_cm3": 2.51}, "thermal_conductivity": {"method": "Calculated by the harmonic theory of Allen and Feldman, in r²SCAN+rVV10 without spin, by our plane-wave PAW DFT code. That relaxed the cell's atoms again at its volume, to 0.003 eV/Å, and found its force constants by perturbation theory, at 500 eV and Γ. They were interpolated to 4×4×4 wavevectors, with the long-ranged forces of the Born charges. A mode's diffusivity sums its couplings to the others by the heat flux, and we gave that sum's delta function a Gaussian's standard deviation of 1.6 meV, which is four spacings of the lower half of the modes. The modes have Bose–Einstein statistics, and the structure is frozen at every temperature. Anharmonicity, the long free paths of sound waves, any electrons' heat and a film's interfaces are left out.", "known_error": "It usually reads low, and it failed its check on films. For about 55 bulk oxide glasses at room temperature, it gave a median 0.8 of the measured value, and 0.65 to 1.1 for eight in ten. About a quarter of those were measured as diffusivities, which we multiplied by our own heat capacities. For 19 oxide and nitride films the median was 0.8 too, but that range was 0.5 to 1.6, and it predicted the changes between one laboratory's films no better than assuming none. In–Zn and In–Ga–Zn oxides read 0.45 to 0.75, and no oxide of Hf or Zr could be checked. Other temperatures are nearly unchecked, and the cold values can be much lower still, as Si₃N₄'s was at 100 K.", "at_300_k_w_per_m_k": 0.821, "along_x_y_and_z_at_300_k_w_per_m_k": [0.848, 0.82, 0.796], "by_temperature_w_per_m_k": {"100 K": 0.396, "150 K": 0.557, "200 K": 0.674, "250 K": 0.758, "300 K": 0.821, "400 K": 0.907, "500 K": 0.96, "600 K": 0.994}}, "dielectric_response": {"method": "Perturbation theory in r²SCAN+rVV10 by our DFT code, on a shifted 2×2×2 mesh, with the ions' part from the harmonic modes at Γ. One soft mode can dominate that part in a cell.", "known_error": "These weren't themselves checked against measurements. In 356 oxide cells both constants were a median 2% above those of a method in VASP, whose static constant erred by about 25% against measured oxides. That one was 1.6 to 1.8 times too high for five of nine films with much La or Zr, and only 0.4 to 0.6 of the four highest measured constants, those of Nb₂O₅, SrTa₂O₆, LaLuO₃ and a bismuth borate.", "electronic_dielectric_constant": 2.34, "static_dielectric_constant": 5.39, "mean_born_charges_e": {"Al": 2.73, "B": 2.18, "O": -1.64, "Si": 3.23, "Zn": 2.0}}, "run_times": ["r²SCAN+rVV10 relaxation, perturbation theory with a field and Allen–Feldman sums in our DFT code (100 atoms): 382 s on 16 vCPUs (AMD EPYC)."]}